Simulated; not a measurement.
{"formula": "Y3AgAu2In3", "space_group": "P-62m", "property": "surface energy and work function", "of": {"face": "(0 0 0 1)", "terminations": ["Y3Ag, with Au2In3 at 1.97 Å beneath it as cut", "Au2In3, with Y3Ag at 1.97 Å beneath it as cut"]}, "method": {"name": "r²SCAN on a slab", "program": "dft", "known_error": "In our r²SCAN tests, work functions were 0.2 eV too low on average and up to 0.7 (37 faces of 16 crystals), and five elements' mean surface energies within 21% of measurement; compounds' are untested."}, "notes": ["The surface stress is rough: in our test on one face of a metal, it went from 0.8 to 1.9 N/m with the mesh and the thickness.", "The cut breaks 17.2 Y–In (3.24 to 3.40 Å), 11.5 Y–Au (3.07 Å) and 5.7 Ag–In (2.82 Å) bonds per nm², for the two new faces together.", "The slab's two sides differ, so its energy and stress are their means, and any pair of numbers is in the order of the terminations.", "The slab is bare and stoichiometric. A learned potential (PET-OMat) chose its cut and starting positions, from which r²SCAN relaxed it, with its middle held. A reconstruction may have been missed, and no other thickness was tried.", "The values leave out spin–orbit coupling."], "values": {"mean_surface_energy_J_per_m2": 1.28, "work_function_eV": [3.26, 4.35], "mean_tensile_surface_stress_averaged_over_directions_N_per_m": 1.2, "outer_atoms_move_out_from_slab_middle_A": [{"Y": -0.14, "Ag": 0.14}, {"Au": -0.18, "In": 0.09}]}, "structure": {"cell": {"a": 7.769, "c": 3.934}, "sites": [["Y", "3f", 0.4079, 0, 0], ["Ag", "1a", 0, 0, 0], ["Au", "2d", "1/3", "2/3", 0.5], ["In", "3g", 0.7398, 0, 0.5]], "relaxed_in": "r²SCAN", "starting_structure": "a calculated one from the Open Quantum Materials Database", "slab": {"atoms": 27, "thickness_A": 11.8, "surface_cell": {"a": 7.77, "b": 7.77, "gamma": 120.0}}}, "ground_state": {"method": "r²SCAN", "program": "dft", "energy_above_hull_meV_per_atom": 0, "magnetic_order": "none"}, "run_times": {"this_property": ["The learned potential PET-OMat, first guess at the structure, which DFT may not use (9 atoms): 12 s on 4 vCPUs (AMD EPYC).", "The learned potential PET-OMat, screening and relaxations of candidate slabs, 3 runs (at most 112 atoms): from 29 s (1 face) to 3.6 min (11 faces) on 16 vCPUs (AMD EPYC), summing to 4.9 min.", "r²SCAN relaxation in a fixed cell, 4 runs (cell with vacuum): from 39 s (27 atoms, 25 k-points, 4 steps) to 2.8 min (36 atoms, 25 k-points, 5 steps) on 16 vCPUs (Intel Xeon), summing to 6.8 min.", "r²SCAN single point, 5 runs: from 28 s (27 atoms, 49 k-points, cell with vacuum) to 1.7 min (36 atoms, 56 k-points, cell with vacuum) on 16 vCPUs, summing to 5.2 min.", "r²SCAN single point, 3 runs (9 atoms): from 35 s (833 k-points) to 2.9 min (1,176 k-points) on 4 vCPUs (Intel Xeon), summing to 6.1 min.", "Together these used 4.9 vCPU-hours.", "These runs were for 4 cuts of its faces together."]}}